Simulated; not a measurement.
{"fragment": "CH", "formula": "CH", "covered_by": "CH*, 8 in the cell, or 7.8 a nm²", "face": "Ir(111)", "about": "Part of a network of reactions for the thermal atomic layer deposition of Ir on itself. The slab was cut from the crystal at rev-vdW-DF2's lattice (a = 3.859 Å), and is 11.1 Å thick, with its lowest 67% of atoms held. In rev-vdW-DF2's tests of this slab with Cl, CO and an adatom, a finer k-mesh than the energies' moved an energy of adsorption by up to 0.02 eV (1.0%), a wider cell (where the site was the same) by 0.05 eV (2.3%), and more held layers by 0.06 eV (2.9%), where the percentages are of those energies' mean size.", "method": "Plane-wave PAW DFT in our DFT code. rev-vdW-DF2 made the structures and vibrations, from starts that learned potentials proposed, and r²SCAN+rVV10, optB88-vdW and RPBE are single points on those structures. optB88-vdW is close kin to rev-vdW-DF2, so their agreement shows little. RPBE has no dispersion, so it binds large fragments too weakly, to the slab and to each other. A star marks what is adsorbed. Energies are electronic, with no zero-point energy unless they say so. PET-MAD ran with D3 dispersion. The slab is Ir96, with its lowest 64 atoms held, in a cell of 1.03 nm² by 27.5 Å, with a dipole correction. Its k-mesh is 2×2 shifted for structures and 3×3 shifted for energies, which are extrapolated from a Gaussian smearing of 0.2 eV. Each energy had a search for lower electronic states. rev-vdW-DF2's also tested for a magnet, and the other methods have spin only where it found one. In a bond or a structure the slab's atoms are marked (s) and the layer's (l), and z is from the slab's highest atom under the layer alone. Atoms count as bonded within 1.22 times the sum of their covalent radii plus 0.1 Å, and hollows of different stacking aren't told apart. Wavenumbers are with the slab held still, so by the reduced mass the stretch of a bond to one of its atoms is too low, by up to about half where that atom is much the lighter. The layer is held still too, so the stretch of a heavy atom's bond to one of its light atoms can be several times too low. The layer's copies are spectators, and whatever the equation names is added to them. Every structure has that same count, which stay whole on the slab but are arranged anew, and its energy is taken against the layer alone, as its own search arranged it, which needn't be the lowest way. What is added can squeeze the spectators into the rest of a small cell, which can cost more than on a wide face at this coverage. Only a metal atom that is added, bare or in a complex, may bond to spectators, and not if one of its ligands is their like. Any other bond to one counts as another species, and so as another step. Whether such a layer would form, or last at a process's temperature, isn't tested here.", "the_layer_alone_in_rev-vdW-DF2": {"copies_by_their_bonds": {"C to 3 Ir": 8}}, "known_errors": ["Against 9 binding energies of H, O and small molecules on Ru, Rh and Ir, derived from measurements, the mean absolute error was 0.33 eV (29% of the mean size) in rev-vdW-DF2, 0.49 (43%) in r²SCAN+rVV10, 0.33 (29%) in optB88-vdW and 0.29 (25%) in RPBE. In rev-vdW-DF2, all of them were too strong. RPBE's error is mostly that of NH₃ and two alkanes, which it binds too weakly or not at all. In rev-vdW-DF2, 7 differences between them of over 0.2 eV (0.61 on average) were 25% off, and 100% had the right sign. So rev-vdW-DF2 missed our pass mark (0.2 eV and 25%, with differences under 50% off and 85% right in sign). Trends between faces are barely tested. No measured case had a halogen, a precursor or a large ligand, or was on Mo or a compound.", "That check is of clean faces. Among spectators only two values were checked, water's binding among O on Ru and CO's barrier to burning among O on Rh (with 0.44 of a layer, against the measured 0.5), and the mean absolute error was 0.18 eV (20% of the mean size) in rev-vdW-DF2, 0.33 (37%) in r²SCAN+rVV10, 0.18 (21%) in optB88-vdW and 0.27 (30%) in RPBE. These are too few for a pass.", "A lower arrangement may exist. A fragment that is no step's reactant has seldom had such a start.", "Of 161 random states and tops on covered faces, a search twice as long from another seed found one lower by over 0.1 eV for 29 (18%), by 1.12 eV at most, and only a higher one for 25. It found one for 1 of the 2 that had none.", "In 14 random cases with no spin in the narrower cells, VASP's r²SCAN+rVV10 gave the saddles' heights over their two ends within 0.008 eV of this program's on average (1.0% of their mean size), and 0.04 eV at worst."], "search": "The learned potential PET-MAD relaxed 56 starts, and then 32 changes to the lowest. Some were set aside, as it bonded to a spectator (1 start); a spectator broke up (1 start). Another learned potential relaxed the lowest again. DFT relaxed 5 of the proposed structures.", "reaction": "CH4(g) → CH* + 1.5 H2(g)", "its_energy_eV": {"covered": {"rev-vdW-DF2": 1.04, "r²SCAN+rVV10": 1.09, "optB88-vdW": 1.15, "RPBE": 1.52, "range": "0.48 eV, 40% of their mean size (0.11 eV without RPBE)", "signs": "agree"}, "clean": {"rev-vdW-DF2": 0.41, "r²SCAN+rVV10": 0.41, "optB88-vdW": 0.49, "RPBE": 0.82}}, "rise_from_the_clean_face_eV": {"rev-vdW-DF2": 0.64, "r²SCAN+rVV10": 0.68, "optB88-vdW": 0.66, "RPBE": 0.7, "range": "0.06 eV, 9% of their mean size (0.04 eV without RPBE)", "signs": "agree"}, "in_rev-vdW-DF2": {"bonded": "C to 3 Ir", "bonded_on_the_clean_face": "C to 3 Ir", "bonds_to_the_slab_Å": {"C1–Ir(s)": [2.0, 2.02, 2.03]}, "own_bonds_Å": {"C1–H2": 1.1}, "bader_charge_e": -0.29, "bader_charges_e": {"C1": -0.35, "H2": 0.06}, "work_function_eV": {"the_layer_alone": 4.19, "with_it": 4.03}, "wavenumbers_cm-1": "453 498 686 820 846 3009", "to_the_nearest_spectators_Å": ["C1–C(l) 2.78", "C1–C(l) 2.79", "C1–C(l) 3.13"], "structure_Å": "C1 0.00 0.00 1.19; H2 -0.01 0.03 2.28; Ir(s) 1.33 -0.81 -0.07; Ir(s) 0.04 1.59 -0.08; Ir(s) -1.37 -0.74 -0.09; C(l) -2.77 0.09 1.15; C(l) 1.40 2.42 1.19; C(l) 2.68 -1.62 1.21"}, "run_times": ["a search for a fragment's layers with the learned potential PET-MAD (136 atoms): 1,180 s on 16 vCPUs (AMD EPYC).", "anneals by molecular dynamics, and relaxations with a learned potential, and not DFT (112 atoms): 98 s on one shared H100.", "relaxations with a learned potential, and not DFT, 2 runs (112 to 114 atoms): 1 s each on one shared H100.", "rev-vdW-DF2 relaxation of a slab in our DFT code, 10 runs (112 to 114 atoms): 75 to 292 s each on 16 vCPUs (AMD EPYC, Intel Xeon).", "rev-vdW-DF2 single point on a slab in our DFT code, with a search for lower electronic states, 3 runs (112 to 114 atoms): 88 to 603 s each on 16 vCPUs (AMD EPYC, Intel Xeon).", "a search for a fragment's poses with the learned potential PET-MAD (98 atoms): 98 s on 16 vCPUs (AMD EPYC).", "a search for a fragment's poses among spectators with the learned potential PET-MAD (114 atoms): 331 s on 16 vCPUs (Intel Xeon).", "r²SCAN+rVV10 single point on a slab in our DFT code, with a search for lower electronic states, 2 runs (112 to 114 atoms): 234 to 513 s each on 16 vCPUs (AMD EPYC, Intel Xeon).", "optB88-vdW single point on a slab in our DFT code, with a search for lower electronic states, 2 runs (112 to 114 atoms): 85 to 254 s each on 16 vCPUs (AMD EPYC, Intel Xeon).", "RPBE single point on a slab in our DFT code, with a search for lower electronic states, 2 runs (112 to 114 atoms): 56 to 99 s each on 16 vCPUs (AMD EPYC).", "rev-vdW-DF2 force constants of an adsorbate by finite differences in our DFT code (114 atoms): 278 s on 16 vCPUs (AMD EPYC)."]}